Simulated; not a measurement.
{"subject": "a clean grain boundary", "material": "Ag (fcc)", "boundary": "Σ19 (331)[1-10] symmetric tilt boundary", "method": "Plane-wave PAW DFT in our DFT code, at 0 K, without vibrations or spin–orbit coupling. The cell is a periodic bicrystal of 56 atoms, with two equivalent boundaries about 13 Å apart. r²SCAN relaxed its atoms (to 0.01 eV/Å, from a shaken start in place of the program's test for saddles) and its third vector, with the other two held at r²SCAN's bulk lattice. The boundary's energy is the bicrystal's excess over the perfect crystal, on the same k-points in the plane. The work of separation is the energy to part one boundary into two faces in the same repeat, so it has no plastic work and no larger reconstruction. The faces are as the cut leaves them, and may keep part of the boundary. r²SCAN relaxed the faces on a coarser mesh, and their energy is on the bicrystal's. The values in PBEsol and RPBE are single points on r²SCAN's structures, scaled evenly to each method's own bulk volume. The bicrystal's mesh has 96 k-points, a Gaussian smearing of 0.15 eV is extrapolated to none, and the smooth cutoff's middle is 450 eV in r²SCAN, 450 eV in PBEsol and 450 eV in RPBE. The search for lower electronic states was on for these energies.", "search": "Potentials only proposed the structures. 5,327 trials, many with annealing, varied the grains' slide and the boundary's number of atoms, in repeats of up to 4 coincidence cells. Most ran on the learned potential NEP89, and the learned potential PET-MAD ranked the best. The first two searches, which were independent, ended on the same energy. r²SCAN relaxed 6 candidates, and this is the lowest that ended soundly, or the simplest within 0.003 J/m² plus 0.7% of it. The cut is the weakest that the potential found among 33 flat and wavy ones, with the two weakest compared in r²SCAN.", "lab_check": "This sort missed its lab check, of clean boundaries in metals. The median of three of our higher-energy boundaries stood for a polycrystal. The energies were measured hot, and ours are at 0 K. Works of separation are unchecked.", "our_tests": "These are of samples from all our crystals. Of 62 boundaries searched again, about three times as long and from other seeds, 4 fell by 3 to 5% in energy and no other by over 1%. In 30, grains 1.7 times as thick changed the energy by 1.3% on average (at most 6.5%), and the excess volume by 0.03 Å (10% of its mean). Relaxing 13 again, with no symmetry and the program's own tolerances and test for saddles, left 12 within 0.5%, while one grain of the other transformed. On six, VASP's r²SCAN was within 3% of our DFT code's in the work of separation, and in the energy within 4%, or 0.003 J/m² for a twin of 0.02.", "geometry": {"relation": "The upper grain is the lower one turned by 180° about the boundary's normal.", "disorientation_deg": 26.5, "lower_grain's_directions": {"x": "[1-10]", "y": "[11-6]"}, "r²SCAN_lattice_constants_A": [4.105, 4.105, 4.105], "in_series": ["symmetric tilt about [1-10], at 153.5° (the tilt angle, which is 0° on (001))"]}, "boundary_energy_J_m2": {"r²SCAN": 0.492, "PBEsol": 0.593, "RPBE": 0.389}, "work_of_separation_J_m2": {"r²SCAN": 1.61, "PBEsol": 1.74, "RPBE": 0.91}, "agreement": "The methods agree on the sign of the boundary's energy, and span 41% of r²SCAN's value. The methods agree on the sign of the work of separation, and span 52% of r²SCAN's value.", "r²SCAN_plain_faces": {"about": "r²SCAN relaxed the perfect crystal's slab, 14 Å thick or more and in its smallest repeat, at the flat cut on this plane that the potential found weakest. Where the grains' planes differ, it's the mean of their two slabs. The work to those faces is the work of that cleaving less the boundary's energy.", "work_of_cleaving_the_perfect_crystal_J_m2": 2.11, "work_of_separation_to_those_faces_J_m2": 1.62}, "r²SCAN_form": {"about": "A bond joins atoms within 3.5 Å. An atom is disturbed if its nearest shells, of twelve or more atoms, lie, as a root mean square, over a tenth of the shortest bond from their places in either grain. A hole's radius is the distance from its middle to the nearest nucleus. Counts are for one boundary.", "excess_volume_A3_per_A2": 0.28, "repeat_in_coincidence_cells": 2, "repeat's_area_A2": 36.7, "the_boundary's_plane_is": "a glide plane", "disturbed_atoms_per_nm2": 32.7, "net_bonds_missing_per_nm2": 16.3, "bonds_cut_in_separation_per_nm2": 32.7, "shortest_distances_A": {"bicrystal": {"Ag–Ag": 2.75}, "bulk": {"Ag–Ag": 2.9}}, "roomiest_hole's_radius_A": {"bicrystal": 2.31, "bulk": 2.05}}, "r²SCAN_sites": {"about": "The 8 most disturbed of the boundary's unlike sites, and then the bulk's.", "columns": ["element", "height_over_the_boundary_A", "in_each_repeat", "bonds", "shortest_bond_A", "mean_bond_A", "voronoi_volume_A3", "bader_charge_e"], "rows": [["Ag", 1.12, 2, 10, 2.79, 2.84, 18.0, -0.01], ["Ag", 0.08, 2, 11, 2.75, 2.95, 19.0, 0.01], ["Ag", 2.01, 2, 10, 2.75, 2.87, 18.7, 0.0], ["Ag", 1.24, 2, 11, 2.79, 2.85, 17.3, -0.02], ["Ag", 2.72, 2, 13, 2.9, 2.99, 18.2, 0.02], ["Ag", 2.02, 2, 11, 2.8, 2.88, 17.9, -0.01], ["Ag", 3.87, 2, 12, 2.79, 2.92, 17.5, 0.0], ["Ag", 4.76, 2, 12, 2.87, 2.92, 17.5, 0.01], ["Ag", "bulk", null, 12, 2.9, 2.9, 17.3, 0.0]]}, "r²SCAN_other_forms": [{"repeat_in_coincidence_cells": 1, "boundary_energy_J_m2": 0.505, "excess_volume_A3_per_A2": 0.31}], "r²SCAN_structure": {"about": "The relaxed bicrystal, in Cartesian Å. One boundary lies at z = 13.46, and the other at about 0.", "cell": [[2.903, 0.0, 0.0], [0.0, 12.653, 0.0], [0.0, 0.0, 26.923]], "atoms": ["Ag 1.45 5.84 0.08", "Ag 1.45 2.08 1.12", "Ag 0.00 8.07 1.24", "Ag 1.45 10.38 2.01", "Ag 0.00 4.29 2.02", "Ag 0.00 0.14 2.72", "Ag 1.45 6.49 3.09", "Ag 1.45 2.51 3.87", "Ag 0.00 8.82 4.00", "Ag 1.45 11.20 4.76", "Ag 0.00 4.82 4.91", "Ag 0.00 0.85 5.69", "Ag 1.45 7.13 5.89", "Ag 1.45 3.16 6.73", "Ag 0.00 9.49 6.73", "Ag 1.45 11.85 7.57", "Ag 0.00 5.47 7.78", "Ag 0.00 1.51 8.55", "Ag 1.45 7.78 8.70", "Ag 0.00 10.16 9.47", "Ag 1.45 3.81 9.59", "Ag 1.45 12.49 10.37", "Ag 0.00 6.19 10.74", "Ag 0.00 2.03 11.44", "Ag 1.45 8.60 11.45", "Ag 0.00 10.91 12.22", "Ag 1.45 4.25 12.34", "Ag 1.45 0.49 13.38", "Ag 1.45 6.81 13.54", "Ag 1.45 10.58 14.58", "Ag 0.00 4.59 14.70", "Ag 1.45 2.27 15.47", "Ag 0.00 8.36 15.48", "Ag 0.00 12.52 16.18", "Ag 1.45 6.17 16.55", "Ag 1.45 10.14 17.34", "Ag 0.00 3.84 17.46", "Ag 1.45 1.45 18.23", "Ag 0.00 7.84 18.37", "Ag 0.00 11.80 19.15", "Ag 1.45 5.52 19.35", "Ag 1.45 9.49 20.19", "Ag 0.00 3.16 20.19", "Ag 1.45 0.81 21.03", "Ag 0.00 7.18 21.24", "Ag 0.00 11.14 22.01", "Ag 1.45 4.87 22.16", "Ag 0.00 2.49 22.93", "Ag 1.45 8.84 23.05", "Ag 1.45 0.16 23.84", "Ag 0.00 6.46 24.20", "Ag 0.00 10.62 24.90", "Ag 1.45 4.05 24.91", "Ag 0.00 1.74 25.68", "Ag 1.45 8.40 25.81", "Ag 1.45 12.17 26.85"]}, "run_times": ["search for the boundary's low forms, on the learned potential NEP89 (in LAMMPS) and the learned potential PET-MAD, 2 runs: 759 to 819 s each on 16 vCPUs (AMD EPYC, Intel Xeon).", "r²SCAN relaxation of the bulk, in our DFT code (1 atoms): 17 s on 16 vCPUs (AMD EPYC).", "r²SCAN relaxation of one form of the boundary, with single points of it and of the perfect crystal, in our DFT code, 3 runs (52 to 56 atoms): 108 to 272 s each on 16 vCPUs (AMD EPYC, AMD EPYC 9755).", "r²SCAN relaxation of one form of the boundary, with single points of it and of the perfect crystal, in our DFT code, 3 runs (28 atoms): 160 to 1,156 s each on 8 vCPUs (AMD EPYC, Intel Xeon).", "r²SCAN single points of the bicrystal and the perfect crystal, in our DFT code, 2 runs (14 to 56 atoms): 674 to 1,767 s each on 16 vCPUs (Intel Xeon, Intel Xeon Platinum 8259CL).", "search for the weakest cut, on the learned potential PET-MAD (56 atoms): 119 s on 16 vCPUs (AMD EPYC).", "r²SCAN relaxation and single point of the cleaved cell, in our DFT code, 2 runs (56 atoms): 964 to 1,135 s each on 16 vCPUs (AMD EPYC 9755, Intel Xeon 6975P-C).", "PBEsol relaxation of the bulk, in our DFT code (1 atoms): 20 s on 16 vCPUs (AMD EPYC).", "PBEsol single points of the bicrystal and the perfect crystal, in our DFT code (56 atoms): 619 s on 16 vCPUs (Intel Xeon).", "PBEsol single point of the cleaved cell, in our DFT code (56 atoms): 663 s on 16 vCPUs (Intel Xeon 6975P-C).", "RPBE relaxation of the bulk, in our DFT code (1 atoms): 13 s on 16 vCPUs (AMD EPYC).", "RPBE single points of the bicrystal and the perfect crystal, in our DFT code (14 atoms): 449 s on 16 vCPUs (Intel Xeon).", "RPBE single point of the cleaved cell, in our DFT code (56 atoms): 802 s on 16 vCPUs (Intel Xeon).", "search for the perfect crystal's weakest flat cut, on the learned potential PET-MAD (15 atoms): 23 s on 8 vCPUs (AMD EPYC).", "r²SCAN relaxation and single point of the cleaved cell, in our DFT code (15 atoms): 208 s on 8 vCPUs (AMD EPYC)."]}